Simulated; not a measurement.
{"material": "amorphous Si₁O₁.₄₅N₀.₃₆ on 4H-SiC", "family": "amorphous insulators on GaN and silicon carbide", "design": {"channel": "4H-SiC", "host": "Si", "guest": null, "share": 0.3, "nitrogen": 0.2}, "what": "one cell of amorphous Si₁O₁.₄₅N₀.₃₆", "formula": "N16O62Si43", "method": "Quenched from the melt with the learned potential PET-MAD, which also gave the vibrations, and relaxed with its cell in r²SCAN (our DFT code). The gap with vibrations is from one snapshot, so its difference from the gap at rest is noisy. A gap is at Γ. It passes over one filled level for every 20 anions, and up to as many empty ones that are spread over fewer than ten atoms. The optical permittivity is from r²SCAN in VASP.", "check_against_measurements": {"summary": "Barriers for holes were compared with 18 photoemission values from three groups, mostly of simple oxides on GaN. A change of insulator within one group's values was 0.63 eV off, against 1.03 eV for predicting no change, but among the metal oxides alone it was hardly better than predicting no change. Barriers for electrons failed the same check (1.6 eV off, no better than no change), and oxynitrides, the interface's own dipole and the other properties are unchecked.", "properties": {"barrier for holes": {"bar": "missed, with an error in a change of 0.63 eV, where 0.5 was allowed and predicting no change gives 1.03", "least_change_taken_as_resolved": "0.65 eV"}}, "failed": {"barrier for electrons": "an error in a change of 1.63 eV, against a bar of 0.50 and 1.60 for predicting no change"}}, "known_limit": "Against 12 measured cases on GaN and SiC, ten of this method's conduction edges were within about 0.8 eV, as often high as low. MgO's was about 3 eV too low, and that of an oxide of Al and Ti 1.5 eV too high. So a change in the barrier for electrons between insulators was no better than predicting none.", "caveats": ["By our own rule, a cell is partly crystallised if its cations' strongest Bragg peak is over half a perfect crystal's. Glassy ones have 0.15 to 0.4 of it, and some lie between.", "The hybrid's gaps of these glasses can miss those of real films by about 2 eV either way. Silica's is 9.9 eV against a measured 8.9 (Afanas'ev and Stesmans, 2000), and MgO's barriers on GaN are 2.3 eV for holes and 0.1 for electrons, against a measured 1.2 and 2.8 (Supardan and colleagues, 2019)."], "quench_ps": 13.8, "partly_crystallised": false, "density_g_cm3": 2.539, "optical_permittivity_zz": 2.596, "gap_ev": {"r2scan": 4.859, "hse06": 5.899, "dielectric_dependent_pbe0": 7.959, "dielectric_dependent_pbe0_with_vibrations": 7.032}, "cations": {"Si": {"anions_around": 3.977, "median_bond_angstrom": 1.639}}, "largest_force_left_ev_angstrom": 0.044, "structure_from_learned_potential": {"lattice_angstrom": [[11.661, 0.0, 0.0], [0.0, 11.661, 0.0], [0.0, 0.0, 11.661]], "sites_fractional": [["O", 0.7579, 0.0045, 0.5245], ["Si", 0.0983, 0.5734, 0.4668], ["Si", 0.9225, 0.5232, 0.6625], ["Si", 0.0881, 0.6869, 0.0287], ["Si", 0.4557, 0.7634, 0.0903], ["O", 0.5216, 0.6902, 0.9923], ["O", 0.2213, 0.8669, 0.292], ["O", 0.0104, 0.8407, 0.2311], ["O", 0.2557, 0.022, 0.649], ["Si", 0.2184, 0.4149, 0.192], ["N", 0.7343, 0.1989, 0.679], ["Si", 0.0361, 0.1088, 0.4356], ["O", 0.2694, 0.2369, 0.588], ["N", 0.9305, 0.0301, 0.3596], ["Si", 0.8339, 0.9713, 0.0103], ["Si", 0.7406, 0.3433, 0.3572], ["O", 0.7972, 0.4922, 0.1089], ["Si", 0.2166, 0.0087, 0.2873], ["N", 0.0802, 0.9667, 0.7812], ["Si", 0.5526, 0.2757, 0.1674], ["O", 0.408, 0.5988, 0.4321], ["N", 0.182, 0.0662, 0.4206], ["N", 0.5074, 0.3408, 0.0434], ["O", 0.0062, 0.4319, 0.9933], ["O", 0.0434, 0.4684, 0.399], ["N", 0.6785, 0.316, 0.2241], ["Si", 0.052, 0.7397, 0.6516], ["O", 0.4097, 0.3719, 0.4887], ["Si", 0.0059, 0.3578, 0.3243], ["N", 0.2914, 0.4475, 0.3012], ["O", 0.6638, 0.4432, 0.4156], ["O", 0.784, 0.6357, 0.4005], ["Si", 0.5968, 0.1796, 0.7618], ["O", 0.1659, 0.3903, 0.8429], ["O", 0.1497, 0.6877, 0.1546], ["O", 0.6526, 0.8083, 0.8391], ["O", 0.0301, 0.2424, 0.4003], ["O", 0.4027, 0.6797, 0.193], ["Si", 0.8081, 0.3588, 0.159], ["Si", 0.3178, 0.7437, 0.719], ["O", 0.1749, 0.176, 0.7889], ["O", 0.7089, 0.9878, 0.9679], ["Si", 0.4655, 0.6237, 0.5665], ["Si", 0.4104, 0.2508, 0.562], ["Si", 0.3785, 0.3777, 0.9906], ["O", 0.1387, 0.5975, 0.9359], ["Si", 0.8173, 0.9447, 0.415], ["Si", 0.8254, 0.6242, 0.0841], ["Si", 0.2059, 0.0426, 0.7799], ["O", 0.8811, 0.9973, 0.1332], ["O", 0.2753, 0.0167, 0.9001], ["O", 0.3283, 0.0553, 0.2204], ["O", 0.8069, 0.7096, 0.1945], ["Si", 0.0293, 0.8591, 0.8646], ["O", 0.4767, 0.1614, 0.8519], ["N", 0.5901, 0.5883, 0.7971], ["Si", 0.1856, 0.2622, 0.8942], ["Si", 0.4626, 0.6768, 0.3178], ["O", 0.4047, 0.1238, 0.4917], ["O", 0.887, 0.3969, 0.6115], ["O", 0.5324, 0.019, 0.3015], ["O", 0.3087, 0.2621, 0.9573], ["Si", 0.9812, 0.9781, 0.2318], ["Si", 0.662, 0.578, 0.4212], ["O", 0.4846, 0.8054, 0.3648], ["Si", 0.5725, 0.889, 0.2886], ["Si", 0.6227, 0.9428, 0.858], ["N", 0.0865, 0.3567, 0.1942], ["O", 0.6578, 0.2293, 0.8888], ["O", 0.9949, 0.7534, 0.7798], ["O", 0.3514, 0.6455, 0.8103], ["O", 0.4307, 0.52, 0.6532], ["O", 0.7602, 0.2678, 0.4721], ["Si", 0.0739, 0.4839, 0.8864], ["O", 0.2831, 0.4418, 0.0732], ["Si", 0.7985, 0.7528, 0.3264], ["Si", 0.6302, 0.6856, 0.9029], ["N", 0.5413, 0.1365, 0.0989], ["O", 0.6733, 0.4156, 0.6512], ["O", 0.3518, 0.8336, 0.0281], ["O", 0.4614, 0.2368, 0.2687], ["O", 0.986, 0.5095, 0.784], ["Si", 0.3225, 0.4647, 0.4338], ["O", 0.9116, 0.9027, 0.9272], ["Si", 0.4461, 0.5458, 0.7912], ["Si", 0.7655, 0.3185, 0.6048], ["O", 0.5865, 0.618, 0.3096], ["Si", 0.3673, 0.9142, 0.9139], ["N", 0.0141, 0.6136, 0.5828], ["Si", 0.542, 0.207, 0.9672], ["O", 0.1157, 0.6841, 0.3795], ["O", 0.8031, 0.5944, 0.6852], ["O", 0.8862, 0.8199, 0.4139], ["O", 0.3438, 0.8565, 0.7903], ["Si", 0.0098, 0.3117, 0.0655], ["O", 0.1068, 0.8134, 0.9696], ["O", 0.4072, 0.446, 0.874], ["Si", 0.9951, 0.9799, 0.6595], ["O", 0.093, 0.2273, 0.9916], ["O", 0.4061, 0.7395, 0.6104], ["O", 0.0153, 0.0883, 0.5735], ["N", 0.6326, 0.0266, 0.7417], ["Si", 0.7511, 0.0561, 0.6575], ["O", 0.0175, 0.8605, 0.5891], ["O", 0.5096, 0.2412, 0.657], ["N", 0.6088, 0.6185, 0.5527], ["Si", 0.6709, 0.5525, 0.6752], ["O", 0.5005, 0.9471, 0.9222], ["O", 0.8667, 0.9946, 0.7105], ["Si", 0.1255, 0.7675, 0.2679], ["O", 0.1029, 0.0413, 0.2086], ["O", 0.2226, 0.5237, 0.5126], ["O", 0.7432, 0.6624, 0.9785], ["Si", 0.4594, 0.1036, 0.2189], ["O", 0.1903, 0.7369, 0.6692], ["O", 0.9538, 0.6583, 0.0438], ["Si", 0.271, 0.1046, 0.5357], ["N", 0.7121, 0.8761, 0.3279], ["O", 0.549, 0.8441, 0.1564], ["N", 0.8812, 0.261, 0.0884], ["N", 0.8668, 0.3783, 0.2958]]}, "structure_after_r2scan": {"lattice_angstrom": [[11.769, -0.114, -0.089], [-0.114, 11.792, 0.023], [-0.089, 0.023, 11.422]], "sites_fractional": [["O", 0.7615, 0.0098, 0.5214], ["Si", 0.1016, 0.5721, 0.4702], ["Si", 0.9197, 0.526, 0.6628], ["Si", 0.09, 0.686, 0.0317], ["Si", 0.4552, 0.7634, 0.0863], ["O", 0.5242, 0.691, 0.9916], ["O", 0.2241, 0.8703, 0.2975], ["O", 0.0149, 0.8393, 0.2356], ["O", 0.252, 0.0242, 0.6509], ["Si", 0.2156, 0.4076, 0.1939], ["N", 0.7377, 0.1998, 0.6825], ["Si", 0.0366, 0.11, 0.4373], ["O", 0.2744, 0.2379, 0.5933], ["N", 0.9342, 0.0302, 0.3572], ["Si", 0.8353, 0.9608, 0.0072], ["Si", 0.7421, 0.3453, 0.3567], ["O", 0.7975, 0.4964, 0.1086], ["Si", 0.2178, 0.0104, 0.2883], ["N", 0.0779, 0.9648, 0.7866], ["Si", 0.5523, 0.2744, 0.1691], ["O", 0.4061, 0.598, 0.4303], ["N", 0.1806, 0.0716, 0.4204], ["N", 0.5002, 0.3342, 0.0427], ["O", 0.0124, 0.4352, 0.9998], ["O", 0.0453, 0.4688, 0.3997], ["N", 0.6788, 0.3203, 0.2211], ["Si", 0.0543, 0.7401, 0.6503], ["O", 0.4115, 0.3733, 0.4914], ["Si", 0.0058, 0.3563, 0.3284], ["N", 0.2903, 0.4446, 0.3031], ["O", 0.672, 0.4456, 0.4164], ["O", 0.779, 0.6416, 0.3981], ["Si", 0.5988, 0.1778, 0.7613], ["O", 0.1573, 0.3916, 0.8366], ["O", 0.1518, 0.6879, 0.1602], ["O", 0.6483, 0.8088, 0.8337], ["O", 0.0278, 0.2437, 0.409], ["O", 0.4009, 0.6796, 0.1887], ["Si", 0.8079, 0.3622, 0.1548], ["Si", 0.3199, 0.7467, 0.7144], ["O", 0.1647, 0.1731, 0.7874], ["O", 0.7112, 0.9819, 0.9672], ["Si", 0.4661, 0.6258, 0.5652], ["Si", 0.4127, 0.2515, 0.5625], ["Si", 0.3746, 0.3747, 0.9881], ["O", 0.1407, 0.5991, 0.9372], ["Si", 0.8187, 0.9479, 0.4123], ["Si", 0.8272, 0.6267, 0.0818], ["Si", 0.2018, 0.0432, 0.7827], ["O", 0.8883, 0.9921, 0.1291], ["O", 0.2771, 0.016, 0.9013], ["O", 0.3297, 0.0576, 0.2231], ["O", 0.8081, 0.7152, 0.1903], ["Si", 0.0295, 0.8547, 0.8679], ["O", 0.4761, 0.1544, 0.8486], ["N", 0.5894, 0.5882, 0.7969], ["Si", 0.1782, 0.2649, 0.8887], ["Si", 0.4631, 0.6726, 0.3147], ["O", 0.4026, 0.1257, 0.4926], ["O", 0.8842, 0.4006, 0.6105], ["O", 0.5303, 0.0142, 0.3079], ["O", 0.3052, 0.2632, 0.943], ["Si", 0.9869, 0.9746, 0.2313], ["Si", 0.6605, 0.5778, 0.4177], ["O", 0.492, 0.7979, 0.3661], ["Si", 0.5726, 0.8879, 0.2892], ["Si", 0.6216, 0.9413, 0.8556], ["N", 0.0846, 0.3493, 0.1986], ["O", 0.6531, 0.2318, 0.8908], ["O", 0.0008, 0.7486, 0.7814], ["O", 0.354, 0.6511, 0.8098], ["O", 0.4265, 0.5239, 0.6523], ["O", 0.7552, 0.2682, 0.4729], ["Si", 0.0734, 0.486, 0.8875], ["O", 0.2786, 0.4314, 0.0723], ["Si", 0.7967, 0.7576, 0.3243], ["Si", 0.6305, 0.6875, 0.9008], ["N", 0.54, 0.1354, 0.1018], ["O", 0.6737, 0.4146, 0.6555], ["O", 0.3522, 0.8312, 0.0227], ["O", 0.4691, 0.233, 0.2766], ["O", 0.9795, 0.5126, 0.7892], ["Si", 0.3219, 0.4637, 0.4383], ["O", 0.9078, 0.8882, 0.9253], ["Si", 0.4443, 0.5507, 0.7921], ["Si", 0.7644, 0.3202, 0.6074], ["O", 0.5817, 0.6097, 0.3036], ["Si", 0.3688, 0.9161, 0.9101], ["N", 0.0147, 0.6132, 0.5833], ["Si", 0.5375, 0.204, 0.9669], ["O", 0.1221, 0.6851, 0.3863], ["O", 0.8017, 0.5952, 0.6832], ["O", 0.8839, 0.8242, 0.415], ["O", 0.3453, 0.8609, 0.7833], ["Si", 0.0071, 0.3119, 0.0653], ["O", 0.1076, 0.8134, 0.9759], ["O", 0.4031, 0.4525, 0.876], ["Si", 0.9925, 0.9781, 0.6625], ["O", 0.0903, 0.231, 0.991], ["O", 0.409, 0.7409, 0.6064], ["O", 0.0158, 0.0859, 0.5766], ["N", 0.6344, 0.028, 0.7401], ["Si", 0.7535, 0.0591, 0.6579], ["O", 0.0156, 0.8605, 0.5911], ["O", 0.5158, 0.2424, 0.6555], ["N", 0.6071, 0.615, 0.551], ["Si", 0.6702, 0.5505, 0.6755], ["O", 0.502, 0.9463, 0.9212], ["O", 0.8657, 0.9946, 0.7127], ["Si", 0.1294, 0.7691, 0.2733], ["O", 0.1065, 0.0384, 0.204], ["O", 0.2241, 0.5217, 0.5176], ["O", 0.7459, 0.666, 0.9736], ["Si", 0.4618, 0.1018, 0.2246], ["O", 0.1925, 0.7397, 0.6624], ["O", 0.9564, 0.6565, 0.0445], ["Si", 0.2706, 0.1078, 0.5381], ["N", 0.7128, 0.879, 0.3237], ["O", 0.5462, 0.8463, 0.1543], ["N", 0.8762, 0.2673, 0.08], ["N", 0.8684, 0.3758, 0.2957]]}, "run_times": ["r²SCAN and HSE06 on the channel's crystal in our DFT code (8 atoms): 8 s on 16 vCPUs (Intel Xeon).", "melt, quench and vibrations of the glass with PET-MAD, 6 runs (121 atoms): 1,526 to 1,768 s each on 4 vCPUs (Intel Xeon).", "r²SCAN relaxation of the glass in our DFT code, 6 runs (121 atoms): 119 to 493 s each on 16 vCPUs (AMD EPYC, Intel Xeon).", "levels of the glass in our DFT code, once with HSE06 and twice with dielectric-dependent PBE0, 6 runs (121 atoms): 172 to 542 s each on 16 vCPUs (AMD EPYC, Intel Xeon).", "melt and quench of the insulator on the channel with PET-MAD, 10 runs (289 atoms): 867 to 2,066 s each on 16 vCPUs (AMD EPYC, Intel Xeon).", "r²SCAN relaxation of the stack in our DFT code, 10 runs (385 atoms): 132 to 628 s each on 16 vCPUs (AMD EPYC, Intel Xeon)."]}